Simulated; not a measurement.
{"formula": "Mg2VO3(PO4)", "space_group": "Cm", "property": "electronic permittivity and Born charges", "method": {"name": "HSE06 perturbation theory, with the ions held, on the structure from r²SCAN", "program": "dft", "known_error": "In our tests of HSE06 on 19 crystals without moments, the electronic permittivity was typically 2% from the measured one, and at worst 35% too low."}, "notes": ["The indices and the reflectance, at normal incidence, hold well below the gap and above the vibrations, and the polarisability is by Clausius and Mossotti's relation. A single permittivity is a mean over directions, and the single index and the reflectance follow from the mean electronic permittivity. The principal indices are listed lowest first, and the birefringence is their spread.", "Tensors have x along a and y in the plane of a and b, and a Born tensor is that of the atom at its site's listed position, with a row for each direction of the field. An element's sites are numbered in the structure's order.", "The structure's stability wasn't tested in HSE06.", "The remaining notes are on the crystal's structure and ground state.", "In our tests on thirteen oxides of pentavalent V, the gap in r²SCAN was from 13% narrower than the measured one to 30% wider, and more often wider."], "structure": {"cell": {"a": 6.391, "b": 8.445, "c": 4.736, "beta": 103.15}, "sites": [["Mg", "4b", 0, 0.1893, 0], ["V", "2a", 0.2606, 0, 0.5975], ["P", "2a", 0.7276, 0, 0.4051], ["O", "2a", 0.1166, 0, 0.2489], ["O", "2a", 0.5243, 0, 0.5332], ["O", "2a", 0.9124, 0, 0.6813], ["O", "4b", 0.227, 0.3504, 0.2229], ["O", "4b", 0.2613, 0.169, 0.7904]], "relaxed_in": "r²SCAN", "starting_structure": "a calculated one from the Open Quantum Materials Database"}, "values": {"electronic_permittivity": 3.15, "refractive_index": 1.78, "principal_refractive_indices": [1.743, 1.765, 1.817], "birefringence": 0.074, "reflectance_below_the_gap": 0.078, "electronic_polarisability_Å3_per_formula_unit": 12.4, "electronic_permittivity_tensor": [[3.3, 0, -0.04], [0, 3.04, 0], [-0.04, 0, 3.12]], "born_charges_e": [{"site": "Mg", "mean": 2.4, "tensor": [[2.2, -0.1, -0.01], [-0.43, 2.38, -0.02], [0.03, -0.32, 2.62]]}, {"site": "V", "mean": 4.3, "tensor": [[5.11, 0, -0.17], [0, 3.8, 0], [-0.2, 0, 4.0]]}, {"site": "P", "mean": 4.11, "tensor": [[5.26, 0, -0.32], [0, 3.65, 0], [-0.1, 0, 3.41]]}, {"site": "O1", "mean": -1.79, "tensor": [[-1.49, 0, -0.72], [0, -0.86, 0], [-0.64, 0, -3.03]]}, {"site": "O2", "mean": -2.27, "tensor": [[-4.87, 0, 1.1], [0, -0.85, 0], [0.93, 0, -1.08]]}, {"site": "O3", "mean": -1.92, "tensor": [[-2.51, 0, -0.7], [0, -1.3, 0], [-0.39, 0, -1.96]]}, {"site": "O4", "mean": -1.81, "tensor": [[-1.67, 0.12, 0.2], [0.07, -2.12, -0.63], [0, -0.66, -1.64]]}, {"site": "O5", "mean": -1.8, "tensor": [[-1.28, 0.17, 0.21], [0.08, -2.48, -1.16], [0.17, -1.15, -1.65]]}]}, "ground_state": {"method": "r²SCAN", "program": "dft", "energy_above_hull_meV_per_atom": 8, "magnetic_order": "none"}, "run_times": {"this_property": ["HSE06 single point (11 atoms, 24 k-points): 11 s on 16 vCPUs (AMD EPYC).", "HSE06 DFPT permittivity and Born charges with their ground state (11 atoms, 24 k-points, further k-points of its own for the field's response): 37 s on 16 vCPUs (AMD EPYC).", "Together these used 13 vCPU-minutes."]}}